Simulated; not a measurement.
{"material": "amorphous Sn₆₂Ga₂₀Hf₁₀Si₈ oxide", "nominal_atomic_percent": {"Ga": 6.9, "Hf": 3.45, "O": 65.52, "Si": 2.76, "Sn": 21.38}, "how_its_cells_were_made": "The learned potential PET-MAD-S 1.6 cooled 6 melts of about 100 atoms (starting temperature 3200 to 3800 K) at 70 to 84 K/ps, with its pressure corrected to DFT's, to 45% of their starting temperature, and then to 300 K in a few ps. VASP, in r²SCAN+rVV10 without spin, then relaxed each glass's atoms and volume at 0 K. Springs kept the hot anions from pairing. So fast a quench leaves more disorder than a real glass has, and the composition may really crystallise or unmix.", "cell": "Number 3 of 6. One cell's values scatter about the glass's.", "atoms_in_the_cell": {"Ga": 6, "Hf": 4, "O": 65, "Si": 3, "Sn": 21}, "structure": {"method": "A learned potential's quench, last relaxed in r²SCAN+rVV10 by our DFT code.", "cubic_cell_side_angstrom": 10.843, "positions_angstrom": {"Ga": [[6.05, 2.61, 7.47], [3.61, 2.78, 5.59], [9.49, 2.51, 9.04], [5.73, 8.75, 3.07], [7.25, 4.96, 6.55], [6.85, 3.51, 3.41]], "Hf": [[1.35, 8.02, 0.34], [3.94, 10.18, 1.0], [8.94, 4.37, 0.66], [5.08, 5.86, 4.46]], "O": [[7.98, 5.91, 10.6], [7.84, 0.78, 5.15], [1.54, 4.3, 10.02], [7.75, 3.01, 6.93], [6.36, 6.58, 6.02], [1.29, 8.13, 5.63], [2.17, 1.98, 6.57], [10.76, 6.91, 10.51], [0.59, 5.6, 4.53], [8.54, 0.9, 8.63], [3.16, 0.56, 9.46], [3.75, 5.83, 9.59], [9.19, 8.02, 4.53], [10.28, 0.4, 5.47], [6.36, 1.75, 3.08], [3.48, 3.13, 8.57], [8.4, 7.98, 1.57], [8.91, 5.5, 4.51], [5.79, 4.44, 7.74], [5.79, 8.96, 1.19], [1.99, 8.1, 9.11], [7.64, 9.92, 10.26], [8.65, 3.0, 4.08], [10.12, 5.52, 2.09], [3.91, 9.6, 2.88], [1.83, 10.04, 0.6], [3.55, 8.38, 0.19], [4.85, 4.22, 3.08], [8.22, 2.6, 10.65], [3.01, 2.04, 4.04], [5.43, 0.76, 0.45], [9.82, 9.17, 6.94], [9.76, 4.3, 9.59], [7.59, 4.66, 2.16], [8.81, 5.72, 7.15], [7.32, 9.49, 6.88], [7.04, 9.91, 3.7], [1.9, 4.93, 7.27], [1.37, 8.05, 2.51], [8.75, 0.63, 2.55], [0.07, 6.86, 7.59], [4.04, 7.05, 7.28], [3.27, 6.68, 3.81], [0.49, 1.99, 9.4], [10.66, 9.48, 9.41], [5.86, 1.9, 9.13], [10.08, 2.86, 1.82], [3.93, 4.54, 5.68], [0.59, 0.79, 2.86], [4.39, 9.57, 7.75], [6.33, 6.96, 3.23], [3.18, 1.51, 1.17], [6.46, 4.39, 4.95], [5.91, 7.86, 9.15], [8.42, 7.86, 9.08], [10.29, 2.94, 7.38], [10.27, 0.58, 0.44], [4.81, 8.38, 4.94], [0.25, 2.84, 4.9], [1.66, 4.12, 2.63], [4.8, 1.61, 6.49], [3.84, 3.93, 0.48], [1.46, 10.57, 7.83], [2.59, 10.49, 5.3], [2.33, 6.17, 0.9]], "Si": [[10.18, 1.19, 1.92], [2.78, 5.04, 10.65], [7.45, 0.66, 3.51]], "Sn": [[1.36, 3.33, 8.19], [0.88, 8.7, 7.55], [8.71, 9.77, 5.36], [1.6, 6.1, 2.85], [9.27, 2.2, 5.82], [8.34, 6.61, 2.94], [7.2, 7.92, 10.81], [4.13, 2.14, 10.24], [3.95, 7.89, 9.17], [1.24, 1.08, 4.71], [3.36, 3.1, 2.38], [2.79, 8.65, 4.35], [3.85, 5.07, 7.66], [8.8, 9.72, 8.59], [10.34, 4.06, 3.53], [0.98, 0.19, 9.98], [7.18, 0.97, 10.34], [5.71, 8.28, 6.82], [10.15, 6.6, 5.74], [9.56, 6.24, 9.05], [3.29, 0.34, 7.31]]}}, "density": {"method": "The volume that VASP's r²SCAN+rVV10 gave after the learned potential's quench.", "known_error": "It was 4% from the measured density (root mean square) in 45 oxide glasses and dense films.", "g_per_cm3": 6.19}, "thermal_conductivity": {"method": "Calculated by the harmonic theory of Allen and Feldman, in r²SCAN+rVV10 without spin, by our plane-wave PAW DFT code. That relaxed the cell's atoms again at its volume, to 0.003 eV/Å, and found its force constants by perturbation theory, at 500 eV and Γ. They were interpolated to 4×4×4 wavevectors, with the long-ranged forces of the Born charges. A mode's diffusivity sums its couplings to the others by the heat flux, and we gave that sum's delta function a Gaussian's standard deviation of 1.2 meV, which is four spacings of the lower half of the modes. The modes have Bose–Einstein statistics, and the structure is frozen at every temperature. Anharmonicity, the long free paths of sound waves, any electrons' heat and a film's interfaces are left out.", "known_error": "It usually reads low, and it failed its check on films. For about 55 bulk oxide glasses at room temperature, it gave a median 0.8 of the measured value, and 0.65 to 1.1 for eight in ten. About a quarter of those were measured as diffusivities, which we multiplied by our own heat capacities. For 19 oxide and nitride films the median was 0.8 too, but that range was 0.5 to 1.6, and it predicted the changes between one laboratory's films no better than assuming none. In–Zn and In–Ga–Zn oxides read 0.45 to 0.75, and no oxide of Hf or Zr could be checked. Other temperatures are nearly unchecked, and the cold values can be much lower still, as Si₃N₄'s was at 100 K.", "at_300_k_w_per_m_k": 0.736, "along_x_y_and_z_at_300_k_w_per_m_k": [0.752, 0.771, 0.686], "by_temperature_w_per_m_k": {"100 K": 0.389, "150 K": 0.526, "200 K": 0.622, "250 K": 0.689, "300 K": 0.736, "400 K": 0.795, "500 K": 0.828, "600 K": 0.847}}, "dielectric_response": {"method": "Perturbation theory in r²SCAN+rVV10 by our DFT code, on a shifted 2×2×2 mesh, with the ions' part from the harmonic modes at Γ. One soft mode can dominate that part in a cell.", "known_error": "These weren't themselves checked against measurements. In 356 oxide cells both constants were a median 2% above those of a method in VASP, whose static constant erred by about 25% against measured oxides. That one was 1.6 to 1.8 times too high for five of nine films with much La or Zr, and only 0.4 to 0.6 of the four highest measured constants, those of Nb₂O₅, SrTa₂O₆, LaLuO₃ and a bismuth borate.", "electronic_dielectric_constant": 3.92, "static_dielectric_constant": 13.3, "mean_born_charges_e": {"Ga": 3.06, "Hf": 5.01, "O": -2.06, "Si": 3.39, "Sn": 4.07}}, "run_times": ["r²SCAN+rVV10 relaxation, perturbation theory with a field and Allen–Feldman sums in our DFT code (99 atoms): 692 s on 16 vCPUs (AMD EPYC)."]}